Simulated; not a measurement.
{"title": "Infrared bands before and after a step. Cl* + H* → HCl(g), with one atom from each of two neighbouring top atoms that aren't dimerised (GeH–Cl and GeH–H) on otherwise H-covered Si(001)-2×1", "sort": "recombinative desorption", "process": "epitaxy on Si from the vapour, or its doping, pretreatment or contamination", "equation": "Cl* + H* → HCl(g)", "surface": "H-covered Si(001)-2×1: rows of dimers, of which one in eight is opened into two units like those of the dihydride. Each dangling bond bears H, except at the reacting site. The site is two neighbouring top atoms that aren't dimerised (Ge and Ge), of which the first bears Cl and the second H. Each also has an outer H. In this step one atom leaves each of the two, so that they can dimerise. Both can instead leave one of them, which for H₂ on Si has a far lower barrier, so this needn't be the face's own. In the equation, * marks a group on the surface.", "series": [{"series": "recombinative desorption, as the site changes (reaction: Cl* + H* → HCl(g); crystal: Si; face: (001)-2×1; cover of the other sites: H; site's atoms: Ge and Ge)", "what_changes": "the site", "here": "with one atom from each of two neighbouring top atoms that aren't dimerised (GeH–Cl and GeH–H)"}, {"series": "recombinative desorption, as the reaction changes (crystal: Si; face: (001)-2×1; cover of the other sites: H; site: two neighbouring top atoms that aren't dimerised; site's atoms: Ge and Ge)", "what_changes": "the reaction", "here": "Cl* + H* → HCl(g), with one atom from each of two neighbouring top atoms that aren't dimerised (GeH–Cl and GeH–H)"}, {"series": "recombinative desorption, as the site's atoms change (reaction: Cl* + H* → HCl(g); crystal: Si; face: (001)-2×1; cover of the other sites: H; site: two neighbouring top atoms that aren't dimerised)", "what_changes": "the site's atoms", "here": "with one atom from each of two neighbouring top atoms that aren't dimerised (GeH–Cl and GeH–H)"}], "method": {"structures": "The slab has 7 atomic layers, and was built at the bulk's r²SCAN+rVV10 lattice constants. Its lowest two layers are held, as is the underside's ending of H. The top's reconstruction and cover were chosen, and weren't tested against others. A learned potential (or in a few steps a rule) proposed the step's product, and r²SCAN+rVV10 in our DFT code relaxed it and the surface before the step. Lower forms may exist. The periodic cell is 15.37 by 15.37 Å at 90°, with about 10 Å of vacuum along z. For this record each method relaxed all but the 64 held atoms again, in that same cell, by our quasi-Newton optimiser on VASP's forces, to 0.015 eV/Å unless a doubt says otherwise.", "dft": "Plane-wave PAW DFT in VASP 6.6.1, with a cutoff of 520 eV, the single k-point (0.25, 0.25), Gaussian smearing of 0.02 eV, a dipole correction, and no spin unless a note says so. A value is r²SCAN+rVV10's unless it names another method.", "vibrations": "Each method's force constants are from central differences of its forces, at ±0.03 Å, or ±0.015 Å for an H on C, N, O, F or another H. Only the atoms whose positions are listed move: the added and the reacting groups, some other groups whose bond to H the step stretches, shortens or turns, and some of the atoms that hold them. The others are held in place, and atoms that a translation of the slab relates share their constants.", "bands": "A band gathers nearby modes with one assignment, and gives their summed intensity and their mean wavenumber, weighted by the intensities of r²SCAN+rVV10's modes. Another method's modes, and those with every moving H replaced by D, are matched by overlap, and left out where that is poor. Modes under 300 cm⁻¹ aren't given, nor the slab's own, nor most that are dark because like groups move out of phase. A band's coupling is the kinetic energy that the held neighbours would have as free masses, as a share of its own. It's stated from 4%, where the band is less sure, and the band is left out from 8%, or from 30% for a ligand's own motion. Some that are given still lie among the slab's own phonons, and would mix with them.", "assignments": "Our code makes the assignments, by each bond's share of the potential energy and the bends' kinetic energies. Shares are rough for bends, and for bonds in a ring or a bridge, so a name with a share under half is unsure too. “On” lists a group's bonded neighbours, and a dash says nothing of a bond's order. A force constant is the Cartesian one between the bond's two atoms, along the bond, and not a valence one.", "intensities": "An intensity is the usual double-harmonic one, per mole of cells, for only the named directions of the field. The normal one is from the slope of the whole cell's dipole, so it includes the slab's screening, and is that for a field in the vacuum. That slope is found from the forces in fields of ±0.1 V/Å. The in-plane one sums both directions, from PBEsol's Born charges by perturbation theory, with no dipole correction. These are rough on so few k-points, and what their sum misses zero by is taken off the slab's own heavy atoms. ", "anharmonicity": "“With anharmonicity” is an estimate for stretches of H, which takes each bond as a Morse oscillator whose exponent is from DFT's forces at ±0.06 Å, with one exponent for all of a carbon's H. It's rough for hydrogen-bonded groups."}, "known_errors": ["Against 31 measured bands of groups on semiconductors, r²SCAN+rVV10's wavenumbers (with anharmonicity for stretches of H, and otherwise harmonic) are a median 0.6% off, or 12 cm⁻¹, with 12 too high. 30 are within 6%, and the worst is 7% off. Of 23 differences of 20 cm⁻¹ or more between like bands, 23 have the right sign, and their median error is 30%. That passed our marks, which were a median of 2.5%, nine in ten within 6%, four signs in five, and differences to 50%.", "Intensities weren't checked on surfaces. In 21 measured bands of 8 small gases, r²SCAN+rVV10's are a median 18% off, and lie between 0.7 and 1.6 times the measured ones, which are themselves unsure by 10 to 20%.", "On 10 structures, letting one more shell of atoms move moved the bands above 1200 cm⁻¹ by a median of under 0.1% (at most 0.9%), and moved or split the lower ones by a median 0.7% (at most 7.4%). The former's intensities of over 10 km/mol changed by a median of under 1% (at most 87%).", "On 10 structures, a cutoff of 800 eV with finer grids (or on a metal a finer k-mesh and semicore shells) moved the bands above 1200 cm⁻¹ by a median 0.4% (at most 0.9%), and moved or split the lower ones by a median 0.2% (at most 2.1%). The former's intensities of over 10 km/mol changed by a median 3% (at most 25%).", "Wavenumbers are unscaled, and are for this one structure at rest, with its periodic images moving in phase. Overtones, Fermi resonances, line widths, temperature, other conformers and sites, and coupling to groups that are held are all left out."], "before_the_step": {"moving_atoms": "Ge₂H₃Cl", "modes_given": "9 of 18", "bands": [{"assignment": "Ge–H stretch of GeH₂ on two Si", "at": "Ge12", "modes": 1, "harmonic_per_cm": {"r²SCAN+rVV10": 2153, "rev-vdW-DF2": 2072, "PBEsol": 2067}, "with_anharmonicity_per_cm": 2075, "harmonic_with_D_per_cm": 1533, "normal_intensity_km_per_mol": {"r²SCAN+rVV10": 2.6, "rev-vdW-DF2": 1.7, "PBEsol": 0.8}, "in_plane_intensity_km_per_mol": {"PBEsol": 3.8}, "bond_Å": {"r²SCAN+rVV10": 1.526, "rev-vdW-DF2": 1.539, "PBEsol": 1.537}, "force_constant_eV_per_Å2": 15.9}, {"assignment": "Ge–H stretch of GeH₂ on two Si", "at": "Ge12", "modes": 1, "harmonic_per_cm": {"r²SCAN+rVV10": 2082, "rev-vdW-DF2": 2002, "PBEsol": 2006}, "with_anharmonicity_per_cm": 2003, "harmonic_with_D_per_cm": 1481, "normal_intensity_km_per_mol": {"r²SCAN+rVV10": 4.6, "rev-vdW-DF2": 4.3, "PBEsol": 4.2}, "in_plane_intensity_km_per_mol": {"PBEsol": 240}, "bond_Å": {"r²SCAN+rVV10": 1.539, "rev-vdW-DF2": 1.551, "PBEsol": 1.548}, "force_constant_eV_per_Å2": 14.8}, {"assignment": "Ge–H stretch of GeH on Cl and two Si", "at": "Ge11", "modes": 1, "harmonic_per_cm": {"r²SCAN+rVV10": 2059, "rev-vdW-DF2": 1973, "PBEsol": 1957}, "with_anharmonicity_per_cm": 1978, "harmonic_with_D_per_cm": 1465, "normal_intensity_km_per_mol": {"r²SCAN+rVV10": 0.2, "rev-vdW-DF2": 0.2, "PBEsol": 0.2}, "in_plane_intensity_km_per_mol": {"PBEsol": 410}, "bond_Å": {"r²SCAN+rVV10": 1.543, "rev-vdW-DF2": 1.557, "PBEsol": 1.557}, "force_constant_eV_per_Å2": 14.6}, {"assignment": "scissor of GeH₂ on two Si", "at": "Ge12", "modes": 1, "harmonic_per_cm": {"r²SCAN+rVV10": 842, "rev-vdW-DF2": 807, "PBEsol": 794}, "harmonic_with_D_per_cm": 599, "normal_intensity_km_per_mol": {"r²SCAN+rVV10": 13, "rev-vdW-DF2": 12, "PBEsol": 11}, "in_plane_intensity_km_per_mol": {"PBEsol": 1.4}}, {"assignment": "bend of GeH on Cl and two Si", "at": "Ge11", "modes": 1, "harmonic_per_cm": {"r²SCAN+rVV10": 707, "rev-vdW-DF2": 666, "PBEsol": 652}, "harmonic_with_D_per_cm": 507, "normal_intensity_km_per_mol": {"r²SCAN+rVV10": 9.0, "rev-vdW-DF2": 7.8, "PBEsol": 7.0}, "in_plane_intensity_km_per_mol": {"PBEsol": 0.6}}, {"assignment": "bend of GeH on Cl and two Si", "at": "Ge11", "modes": 1, "harmonic_per_cm": {"r²SCAN+rVV10": 598, "rev-vdW-DF2": 565, "PBEsol": 566}, "harmonic_with_D_per_cm": 427, "normal_intensity_km_per_mol": {"r²SCAN+rVV10": 0.0, "rev-vdW-DF2": 0.0, "PBEsol": 0.0}, "in_plane_intensity_km_per_mol": {"PBEsol": 1200}}, {"assignment": "wag of GeH₂ on two Si", "at": "Ge12", "share_percent": 72, "mixed_with": "twist of GeH₂ on two Si (20%)", "modes": 1, "harmonic_per_cm": {"r²SCAN+rVV10": 585, "rev-vdW-DF2": 558, "PBEsol": 559}, "harmonic_with_D_per_cm": 419, "normal_intensity_km_per_mol": {"r²SCAN+rVV10": 0.0, "rev-vdW-DF2": 0.0, "PBEsol": 0.0}, "in_plane_intensity_km_per_mol": {"PBEsol": 35}}, {"assignment": "twist of GeH₂ on two Si", "at": "Ge12", "share_percent": 78, "mixed_with": "wag of GeH₂ on two Si (22%)", "modes": 1, "harmonic_per_cm": {"r²SCAN+rVV10": 571, "rev-vdW-DF2": 553, "PBEsol": 561}, "harmonic_with_D_per_cm": 405, "normal_intensity_km_per_mol": {"r²SCAN+rVV10": 0.0, "rev-vdW-DF2": 0.0, "PBEsol": 0.0}, "in_plane_intensity_km_per_mol": {"PBEsol": 22}}, {"assignment": "Ge–Cl stretch of Cl on Ge", "at": "Cl162", "modes": 1, "harmonic_per_cm": {"r²SCAN+rVV10": 382, "rev-vdW-DF2": 364, "PBEsol": 374}, "harmonic_with_D_per_cm": 381, "normal_intensity_km_per_mol": {"r²SCAN+rVV10": 18, "rev-vdW-DF2": 16, "PBEsol": 16}, "in_plane_intensity_km_per_mol": {"PBEsol": 12}, "bond_Å": {"r²SCAN+rVV10": 2.187, "rev-vdW-DF2": 2.206, "PBEsol": 2.189}, "force_constant_eV_per_Å2": 11.3}], "strongest_left_out_for_their_coupling": ["rock of GeH₂ on two Si"], "agreement": "rev-vdW-DF2's wavenumbers lie a mean 4.4% below r²SCAN+rVV10's, and it agrees on the order of 9 of 9 pairs of bands 20 to 200 cm⁻¹ apart. PBEsol's wavenumbers lie a mean 4.4% below r²SCAN+rVV10's, and it agrees on the order of 9 of 9 pairs of bands 20 to 200 cm⁻¹ apart.", "positions_Å": "Ge11 7.37 7.69 13.79; Ge12 11.66 7.69 13.87; H145 5.85 7.69 14.09; H146 13.08 7.69 14.46; H161 10.67 7.69 15.03; Cl162 8.16 7.68 15.82"}, "after_the_step": {"moving_atoms": "Ge₂H₂", "modes_given": "6 of 12", "bands": [{"assignment": "Ge–H stretch of GeH on Ge and two Si", "at": "Ge11 Ge12", "modes": 2, "harmonic_per_cm": {"r²SCAN+rVV10": 2074, "rev-vdW-DF2": 1982, "PBEsol": 2013}, "range_per_cm": [2071, 2077], "by_field_per_cm": {"normal": 2077, "in_plane": 2071}, "with_anharmonicity_per_cm": 1993, "harmonic_with_D_per_cm": 1476, "normal_intensity_km_per_mol": {"r²SCAN+rVV10": 53, "rev-vdW-DF2": 51, "PBEsol": 42}, "in_plane_intensity_km_per_mol": {"PBEsol": 76}, "bond_Å": {"r²SCAN+rVV10": 1.538, "rev-vdW-DF2": 1.553, "PBEsol": 1.546}, "force_constant_eV_per_Å2": 15.2}, {"assignment": "bend of GeH on Ge and two Si", "at": "Ge11 Ge12", "modes": 4, "harmonic_per_cm": {"r²SCAN+rVV10": 569, "rev-vdW-DF2": 541, "PBEsol": 543}, "range_per_cm": [540, 575], "harmonic_with_D_per_cm": 406, "normal_intensity_km_per_mol": {"r²SCAN+rVV10": 0.2, "rev-vdW-DF2": 0.2, "PBEsol": 0.1}, "in_plane_intensity_km_per_mol": {"PBEsol": 1300}}], "agreement": "rev-vdW-DF2's wavenumbers lie a mean 4.7% below r²SCAN+rVV10's. PBEsol's wavenumbers lie a mean 3.8% below r²SCAN+rVV10's.", "positions_Å": "Ge11 8.36 7.69 13.78; Ge12 10.86 7.69 13.78; H145 7.80 7.69 15.21; H146 11.41 7.69 15.21"}, "difference_spectrum": {"about": "r²SCAN+rVV10's harmonic spectrum of the moving groups alone, after the step less before, for a field along the normal, with Gaussian lines 20 cm⁻¹ wide at half height. These are its largest peaks above 950 cm⁻¹ that come from the bands given, each as the km/mol of one line of the same height. A band that only shifts makes a loss beside a gain, though one of the two can be too low or too weak to be listed. Gases aren't included. Nor are any groups that were held, whose intensities can change by as much or more, as an adsorbate screens or turns them.", "peaks": [{"per_cm": 2153, "loss": 2.6, "mostly": "Ge–H stretch of GeH₂ on two Si"}, {"per_cm": 2077, "gain": 50, "mostly": "Ge–H stretch of GeH on Ge and two Si"}], "held_groups": "By PBEsol's forces in fields of ±0.1 V/Å, and with each bond as a local mode, the held bonds' stretches' summed normal intensity goes from 157 to 185 km/mol for 14 Si–H."}, "run_times": ["r²SCAN+rVV10 relaxation in VASP, after a rough warm-up in PBEsol, 2 runs (160 to 162 atoms): 1,005 to 1,711 s each on 32 vCPUs (AMD EPYC).", "r²SCAN+rVV10 force constants and dipole derivatives by finite differences in VASP, after a rough warm-up in PBEsol, 3 runs (160 to 162 atoms): 6,901 to 14,231 s each on 32 vCPUs (AMD EPYC).", "r²SCAN+rVV10 forces in two fields along the normal in VASP, after a rough warm-up in PBEsol, 2 runs (160 to 162 atoms): 1,286 to 1,287 s each on 32 vCPUs (AMD EPYC).", "rev-vdW-DF2 relaxation in VASP, after a rough warm-up in PBEsol, 2 runs (160 to 162 atoms): 1,713 to 1,949 s each on 16 vCPUs (AMD EPYC).", "rev-vdW-DF2 force constants and dipole derivatives by finite differences in VASP, after a rough warm-up in PBEsol, 2 runs (160 to 162 atoms): 9,232 to 16,642 s each on 16 vCPUs (AMD EPYC).", "rev-vdW-DF2 forces in two fields along the normal in VASP, after a rough warm-up in PBEsol, 2 runs (160 to 162 atoms): 1,014 to 1,504 s each on 16 vCPUs (AMD EPYC, Intel Xeon).", "PBEsol relaxation in VASP, after a rough warm-up in PBEsol, 2 runs (160 to 162 atoms): 582 to 802 s each on 16 vCPUs (AMD EPYC).", "PBEsol force constants and dipole derivatives by finite differences in VASP, after a rough warm-up in PBEsol, 2 runs (160 to 162 atoms): 5,788 to 7,419 s each on 16 vCPUs (AMD EPYC).", "PBEsol Born charges by perturbation theory in VASP, after a rough warm-up in PBEsol, 2 runs (160 to 162 atoms): 3,988 to 4,103 s each on 16 vCPUs (AMD EPYC).", "PBEsol forces in two fields along the normal in VASP, after a rough warm-up in PBEsol, 2 runs (160 to 162 atoms): 559 to 1,101 s each on 16 vCPUs (AMD EPYC)."]}